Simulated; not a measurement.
{"material": "amorphous Si₅₆Al₃₅Zr₉ oxynitride with 34% N", "nominal_atomic_percent": {"Al": 13.67, "N": 20.72, "O": 40.22, "Si": 21.88, "Zr": 3.52}, "how_its_cells_were_made": "The learned potential PET-MAD-S 1.6 cooled 6 melts of about 99 atoms (starting temperature 3800 to 4100 K) at 84 to 90 K/ps, with its pressure corrected to DFT's, to 45% of their starting temperature, and then to 300 K in a few ps. VASP, in r²SCAN+rVV10 without spin, then relaxed each glass's atoms and volume at 0 K. Springs kept the hot anions from pairing. So fast a quench leaves more disorder than a real glass has, and the composition may really crystallise or unmix.", "cells": 6, "density": {"method": "The volume that VASP's r²SCAN+rVV10 gave after the learned potential's quench.", "known_error": "It was 4% from the measured density (root mean square) in 45 oxide glasses and dense films.", "g_per_cm3": 3.12}, "thermal_conductivity": {"method": "Calculated by the harmonic theory of Allen and Feldman, in r²SCAN+rVV10 without spin, by our plane-wave PAW DFT code. That relaxed each cell's atoms again at its volume, to 0.003 eV/Å, and found its force constants by perturbation theory, at 500 eV and Γ. They were interpolated to 4×4×4 wavevectors, with the long-ranged forces of the Born charges. A mode's diffusivity sums its couplings to the others by the heat flux, and we gave that sum's delta function a Gaussian's standard deviation of 1.6 meV, which is four spacings of the lower half of the modes. The modes have Bose–Einstein statistics, and the structure is frozen at every temperature. Anharmonicity, the long free paths of sound waves, any electrons' heat and a film's interfaces are left out.", "known_error": "It usually reads low, and it failed its check on films. For about 55 bulk oxide glasses at room temperature, it gave a median 0.8 of the measured value, and 0.65 to 1.1 for eight in ten. About a quarter of those were measured as diffusivities, which we multiplied by our own heat capacities. For 19 oxide and nitride films the median was 0.8 too, but that range was 0.5 to 1.6, and it predicted the changes between one laboratory's films no better than assuming none. In–Zn and In–Ga–Zn oxides read 0.45 to 0.75, and no oxide of Hf or Zr could be checked. Other temperatures are nearly unchecked, and the cold values can be much lower still, as Si₃N₄'s was at 100 K.", "numerical_tests": "In tests on three to fourteen oxide cells each, other k-points, a higher cutoff or HSE06 moved the value at 300 K by under 2%. Twice the atoms moved Al₂O₃'s by 2%, and SiO₂'s by −1 ± 8%. VASP's force constants, with our own sum, agreed within 3% in two cells.", "at_300_k_w_per_m_k": 1.08, "its_standard_error_over_the_cells": 0.02, "by_cell_at_300_k_w_per_m_k": {"1": 1.06, "2": 1.09, "3": 1.01, "4": 1.14, "5": 1.16, "6": 1.03}, "thermal_diffusivity_at_300_k_mm2_per_s": 0.511, "by_temperature_w_per_m_k": {"100 K": 0.447, "150 K": 0.681, "200 K": 0.856, "250 K": 0.985, "300 K": 1.08, "400 K": 1.21, "500 K": 1.29, "600 K": 1.34}}, "minimum_thermal_conductivity": {"method": "Cahill and Pohl's formula, for comparison, with the speeds of sound from Voigt's averages of VASP's r²SCAN+rVV10 elastic constants. For those a learned potential proposed how the ions follow a strain.", "known_error": "For about 75 oxides and nitrides, the value at 300 K was a median 1.0 times the measured one, and 0.7 to 1.6 for eight in ten. Such cells' Young's moduli average about a fifth under the measured ones, so the speeds are probably a tenth low.", "longitudinal_and_transverse_speeds_km_per_s": [7.64, 4.34], "at_300_k_w_per_m_k": 1.3, "at_high_temperature_w_per_m_k": 1.7}, "thermodynamics": {"method": "Our harmonic sums over the same r²SCAN+rVV10 modes of our DFT code, at constant volume.", "known_error": "They weren't checked against measurements. They leave out anharmonicity, expansion, the glass transition and the configurational entropy.", "heat_capacity_j_per_g_k": {"100 K": 0.206, "150 K": 0.353, "200 K": 0.482, "250 K": 0.59, "300 K": 0.679, "400 K": 0.81, "500 K": 0.894, "600 K": 0.95}, "vibrational_entropy_at_300_k_j_per_k_and_mole_of_atoms": 12.9, "zero_point_energy_mev_per_atom": 99.0}, "vibrations": {"method": "Our sums over the same harmonic r²SCAN+rVV10 modes and Allen–Feldman diffusivities of our DFT code, with the cells pooled. A participation ratio is 1 where all atoms share a mode's energy equally.", "known_error": "They weren't checked against measurements. In four cells of various glasses, VASP's wavenumbers agreed within about 5 cm⁻¹ (root mean square). So small a cell describes the lowest band poorly, and overstates a localised mode's participation ratio.", "columns": ["per cent of the modes", "their mean diffusivity in mm²/s", "per cent of the conductivity at 300 K", "their mean participation ratio at Γ", "per cent of the infrared intensity at Γ, by the Born charges of every cell"], "by_wavenumber_per_cm": {"0 to 100": [2.8, 1.134, 10.2, 0.25, 0.3], "100 to 200": [10.8, 0.703, 23.4, 0.4, 1.5], "200 to 300": [13.8, 0.589, 23.2, 0.46, 3.2], "300 to 400": [13.6, 0.505, 17.6, 0.47, 5.5], "400 to 500": [11.2, 0.414, 10.3, 0.45, 8.4], "500 to 600": [9.4, 0.372, 6.5, 0.39, 8.3], "600 to 700": [8.3, 0.289, 3.7, 0.33, 9.7], "700 to 800": [7.6, 0.212, 1.9, 0.26, 14.1], "800 to 900": [6.8, 0.193, 1.2, 0.18, 15.7], "900 to 1000": [6.3, 0.201, 0.9, 0.16, 16.2], "1000 to 1100": [6.3, 0.239, 0.8, 0.15, 11.9], "1100 to 1200": [2.6, 0.22, 0.2, 0.08, 4.3], "1200 to 1300": [0.5, 0.071, 0.0, 0.03, 0.9]}}, "dielectric_response": {"method": "Perturbation theory in r²SCAN+rVV10 by our DFT code, on a shifted 2×2×2 mesh, with the ions' part from the harmonic modes at Γ. One soft mode can dominate that part in a cell, so these are medians over every cell.", "known_error": "These weren't themselves checked against measurements. In 356 oxide cells both constants were a median 2% above those of a method in VASP, whose static constant erred by about 25% against measured oxides. That one was 1.6 to 1.8 times too high for five of nine films with much La or Zr, and only 0.4 to 0.6 of the four highest measured constants, those of Nb₂O₅, SrTa₂O₆, LaLuO₃ and a bismuth borate.", "electronic_dielectric_constant": 3.24, "static_dielectric_constant": 8.37, "mean_born_charges_e": {"Al": 2.78, "N": -2.27, "O": -1.94, "Si": 3.25, "Zr": 4.44}}, "run_times": ["r²SCAN+rVV10 relaxation, perturbation theory with a field and Allen–Feldman sums in our DFT code, 6 runs (97 to 100 atoms): 314 to 387 s each on 16 vCPUs (AMD EPYC)."]}